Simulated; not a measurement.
{"formula": "VPtAl2", "space_group": "P4/mmm", "property": "Bader charges", "method": {"name": "r²SCAN, with Bader's analysis of the density", "program": "our DFT code", "known_error": "In our tests on over 100 crystals, our DFT code's and VASP's mean charges of an element differed by 0.01 e in the median, and by about 0.3 e at most, in perchlorates, where our DFT code's match a calculation with all the electrons."}, "notes": ["A Bader charge is not an oxidation state: in a salt it's usually smaller, and in an alloy it also counts how the atoms share the space.", "Our own script averages the atoms' charges, and gives any maximum of the density on a bond between two like atoms of a non-metal or metalloid to those atoms.", "Electrons between the atoms, as in an electride, count as an atom's unless the density has a maximum there.", "The values leave out spin–orbit coupling.", "The remaining notes are on the crystal's structure and ground state.", "r²SCAN can give a metal moments that are too large, or that the real one lacks, and can choose the wrong order."], "structure": {"cell": {"a": 4.1, "c": 3.443}, "sites": [["V", "1a", 0, 0, 0], ["Pt", "1c", 0.5, 0.5, 0], ["Al", "2e", 0, 0.5, 0.5]], "relaxed_in": "r²SCAN", "starting_structure": "a calculated one from the Alexandria database"}, "values": {"mean_charges_e": {"V": 0.49, "Pt": -3.04, "Al": 1.28}, "mean_basin_volumes_Å3": {"V": 12.6, "Pt": 27.7, "Al": 8.8}}, "ground_state": {"method": "r²SCAN", "program": "our DFT code", "energy_above_hull_meV_per_atom": 88, "magnetic_order": "antiferromagnetic"}, "run_times": {"this_property": ["Our DFT code, r²SCAN single point with Bader charges (8 atoms, 1,944 k-points, spin-polarised): 22 s on 16 vCPUs (AMD EPYC)."]}}